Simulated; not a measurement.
{"subject": "Segregation of Si to the coincidence interface of Ru(0001) with N-terminated TiN(111)", "series": ["Guests at the coincidence interface of Ru(0001) with N-terminated TiN(111), in which the guest changes", "Si at the interfaces of Ru (hcp), in which the other material or the faces that meet changes"], "method": "Plane-wave PAW r²SCAN, at a cutoff of 510 eV, with no spin–orbit coupling, zero-point energy or entropy. The periodic cell has 187 sites and one guest for every 1.01 nm² of the interface, 10.8 Å from its images. Its size is fixed, and its second interface, whose atoms are held, is 12.3 Å away across the Ru. The learned potential PET-MAD proposed forms at the interface from 72 starts. r²SCAN relaxed 9 of those forms, mostly the likeliest to be lowest. The perfect crystal, in a cell of 96 sites, was searched likewise. The starts had the guest both on sites and in holes, and an atom that it replaces goes to the perfect crystal. A guest beside a vacancy wasn't tried, and a large one may lie lower there. Nor was it tried on the sites of the TiN or inside that, where it may lie lower. Relaxations ran to 0.015 eV/Å, looser than the program's default, on 4 k-points with a Gaussian smearing of 0.25 eV. Each energy is a single point on 27 k-points, at a smearing of 0.15 eV, with a search for lower electronic states, extrapolated to no smearing. In those the program solves a few k-points and interpolates to the rest, which isn't its default, and the search's trials take a coarser mesh. The other cells' meshes are about as dense. The other methods are such single points on r²SCAN's lowest structures, scaled to their own volume of Ru: PBEsol (480 eV, lengths × 0.9954) and RPBE (480 eV, lengths × 1.0116). Neighbours are an element's atoms up to 1.25 times as far as its nearest. A segregation energy is a form's energy less that of the guest's lowest form in the perfect crystal, so a negative one means that the interface binds it. Whether the guest would dissolve or precipitate isn't tested.", "known_errors": "In our tests on 6 cases at interfaces, twice the area moved the lowest segregation energy by 0.04 eV on average (8% of the mean size, and at most 0.11 eV), and the change in the work of separation by 0.07 eV on average (8% of the mean size, and at most 0.18 eV). Harder searches on other potentials found a form over 0.05 eV lower, in the bulk or at the interface, in none of 20 random cases, and on the faces in 4 of 20. None of those tests had a compound wire or SiO2. ", "lab_check": "Too few measurements could be compared to pass or fail our segregation energies at interfaces. Against the only one, a loosely measured enthalpy at Al's interface with Al₂O₃, r²SCAN bound the guest too weakly, by 57% of the measured size.", "clean_interface": {"method": "r²SCAN", "surface_cells_of_wire_and_partner": [16, 13], "angle_between_their_shortest_lattice_vectors_deg": 13.9, "wire_strain_percent": 0, "partner_principal_strains_percent": [0.3, 0.3], "wire_thickness_A": 12.3, "partner_thickness_A": 8.9, "wire_atoms_in_a_full_layer": 16, "wire_atoms_added_at_the_interface": 0, "wires_outer_layers": [{"atoms": 16, "spacing_from_the_partners_first_layer_A": 1.81}], "pairs_across_the_interface": {"Ru-N": {"shortest_A": 2.0, "within_2.6_A": {"pairs_per_nm2": 23.7, "mean_A": 2.21}}, "Ru-Ti": {"shortest_A": 2.84, "within_3.67_A": {"pairs_per_nm2": 36.5, "mean_A": 3.27}}}, "work_of_separation_J_m2": 2.63, "work_of_parting_one_layer_within_the_wire_J_m2": 5.77, "found_by": "learned potentials' searches over translations and the number of the wire's atoms, with the lowest forms relaxed in r²SCAN. The orientation and termination were chosen, and the interface was kept sharp."}, "in_the_perfect_crystal": [{"form": "in place of Ru", "r²SCAN": {"site_without_the_guest": {"neighbours": "12 Ru at a mean 2.67 Å", "Voronoi_volume_A3": 13.5}, "guest_to_neighbours_A": {"Ru": [2.64, 2.64, 2.64, 2.64, 2.64, 2.64, 2.71, 2.71, 2.71, 2.71, 2.71, 2.71]}, "guest_Voronoi_volume_A3": 13.5, "largest_move_of_the_host_A": 0.02, "guest_Bader_charge_e": 0.35}}], "at_the_interface": [{"form": "in place of Ru, 0.9 Å from the plane", "such_places_per_nm2": 2.96, "r²SCAN": {"site_without_the_guest": {"neighbours": "1 N at a mean 2.00 Å and 9 Ru at a mean 2.66 Å", "Voronoi_volume_A3": 12.8}, "guest_to_neighbours_A": {"N": [1.8]}, "guest_Voronoi_volume_A3": 12.6, "largest_move_of_the_host_A": 0.08, "guest_Bader_charge_e": 1.01, "segregation_energy_eV": -0.54}}, {"form": "in place of Ru, 0.9 Å from the plane", "such_places_per_nm2": 2.96, "r²SCAN": {"site_without_the_guest": {"neighbours": "1 N at a mean 2.03 Å and 9 Ru at a mean 2.67 Å", "Voronoi_volume_A3": 12.9}, "guest_to_neighbours_A": {"N": [1.83]}, "guest_Voronoi_volume_A3": 12.5, "largest_move_of_the_host_A": 0.15, "guest_Bader_charge_e": 1.03, "segregation_energy_eV": -0.38}}, {"form": "in place of Ru, 0.9 Å from the plane", "such_places_per_nm2": 2.96, "r²SCAN": {"site_without_the_guest": {"neighbours": "1 N at a mean 2.10 Å and 9 Ru at a mean 2.66 Å", "Voronoi_volume_A3": 12.7}, "guest_to_neighbours_A": {"N": [1.87], "Ru": [2.52, 2.52, 2.54, 2.64, 2.67, 2.67, 2.71, 2.8, 2.89]}, "guest_Voronoi_volume_A3": 12.3, "largest_move_of_the_host_A": 0.2, "guest_Bader_charge_e": 1.05, "segregation_energy_eV": -0.22}}, {"form": "in place of Ru, 0.9 Å from the plane", "such_places_per_nm2": 2.96, "r²SCAN": {"site_without_the_guest": {"neighbours": "2 N at a mean 2.34 Å and 9 Ru at a mean 2.66 Å", "Voronoi_volume_A3": 12.6}, "guest_to_neighbours_A": {"N": [1.88], "Ru": [2.51, 2.53, 2.59, 2.62, 2.66, 2.73, 2.73, 2.74, 2.82]}, "guest_Voronoi_volume_A3": 12.3, "largest_move_of_the_host_A": 0.17, "guest_Bader_charge_e": 1.01, "segregation_energy_eV": -0.18}}, {"form": "in place of Ru, 2.9 Å from the plane (the roomiest site)", "such_places_per_nm2": 0.99, "r²SCAN": {"site_without_the_guest": {"neighbours": "12 Ru at a mean 2.68 Å and 1 N at a mean 3.62 Å", "Voronoi_volume_A3": 13.6}, "guest_to_neighbours_A": {"Ru": [2.67, 2.67, 2.67, 2.67, 2.67, 2.68, 2.69, 2.69, 2.69, 2.72, 2.72, 2.73], "N": [3.6]}, "guest_Voronoi_volume_A3": 13.8, "largest_move_of_the_host_A": 0.09, "guest_Bader_charge_e": 0.31, "segregation_energy_eV": -0.1}}, {"form": "in place of Ru, 3.0 Å from the plane", "such_places_per_nm2": 2.96, "r²SCAN": {"site_without_the_guest": {"neighbours": "12 Ru at a mean 2.66 Å", "Voronoi_volume_A3": 13.3}, "guest_to_neighbours_A": {"Ru": [2.43, 2.62, 2.65, 2.66, 2.67, 2.67, 2.68, 2.7, 2.71, 2.74, 2.75, 2.77]}, "guest_Voronoi_volume_A3": 13.4, "largest_move_of_the_host_A": 0.13, "guest_Bader_charge_e": 0.48, "segregation_energy_eV": -0.08}}, {"form": "in place of Ru, 0.9 Å from the plane (the tightest site)", "such_places_per_nm2": 0.99, "r²SCAN": {"site_without_the_guest": {"neighbours": "3 N at a mean 2.43 Å, 9 Ru at a mean 2.67 Å and 1 Ti at a mean 2.84 Å", "Voronoi_volume_A3": 12.4}, "guest_off_that_site_A": 0.35, "guest_to_neighbours_A": {"Ru": [2.43, 2.43, 2.44, 2.52, 2.52, 2.52, 2.81, 2.81, 2.82], "N": [2.79, 2.79, 2.79], "Ti": [3.22]}, "guest_Voronoi_volume_A3": 12.8, "largest_move_of_the_host_A": 0.17, "guest_Bader_charge_e": 0.71, "segregation_energy_eV": 0.1}}], "lowest_form": {"segregation_energy_eV": {"r²SCAN": -0.54, "PBEsol": -0.62, "RPBE": -0.54}, "agreement": "The methods agree on the sign. In r²SCAN, PBEsol and RPBE the interface binds the guest. They span 0.08 eV, or 13% of the largest."}, "cohesion": {"method": "The cell is parted between its two materials by 13 Å of vacuum, with a dipole correction, and relaxed. The change in the work of separation is the guest's energy on the faces less that in its lowest form at the interface (Rice and Wang's measure), so a positive one strengthens it and a negative one embrittles it. This is ideal brittle parting, with no plasticity, and it matters only as far as the guest gathers there. r²SCAN relaxed 3 of the potential's forms on the faces. The two materials stay joined at the cell's second interface.", "lab_check": "This sort missed its lab check, of the sign of a guest's effect on adhesion. With the guest in the lowest form that counted on either face, r²SCAN (in some cases r²SCAN+rVV10) had the right sign in 12 of 13 cases where it lowers a measured adhesion, and in 6 of 11 where it raises one (3 of 11 before we found values on oxides' faces unsound, and stopped counting them). With the guest kept on the wire's face those were 9 of 13 and 9 of 11. Most of the measurements are loose, and a bare face can be far more reactive than a real one.", "with_the_guest_on_the_face_of_the_wire": {"form": "in place of Ru, in the outermost plane of the face of Ru", "r²SCAN": {"site_without_the_guest": {"neighbours": "9 Ru at a mean 2.66 Å"}, "guest_to_neighbours_A": {"Ru": [2.58, 2.58, 2.59, 2.71, 2.71, 2.71, 2.71, 2.71, 2.72]}, "largest_move_of_the_host_A": 0.04, "guest_Bader_charge_e": 0.19, "change_in_work_function_eV": -0.04, "segregation_energy_eV": -1.13}, "change_in_work_of_separation_eV_per_guest": {"r²SCAN": -0.59, "PBEsol": -0.54, "RPBE": -0.49}, "at_this_coverage": {"r²SCAN": {"J_m2": -0.09, "percent_of_the_clean_work": -3.5}}, "agreement": "The methods agree on the sign. In r²SCAN, PBEsol and RPBE it lowers the work of this parting, which isn't the easiest. They span 0.10 eV, or 17% of the largest."}, "with_the_guest_on_the_face_of_the_other_material": {"form": "added, 1.0 Å beyond the outermost plane of the face of TiN", "r²SCAN": {"guest_to_neighbours_A": {"N": [1.82, 1.82, 1.82]}, "largest_move_of_the_host_A": 0.24, "guest_Bader_charge_e": 2.1, "change_in_work_function_eV": -0.64, "segregation_energy_eV": -1.13}, "change_in_work_of_separation_eV_per_guest": {"r²SCAN": -0.59, "PBEsol": -1.0, "RPBE": -0.47}, "at_this_coverage": {"r²SCAN": {"J_m2": -0.09, "percent_of_the_clean_work": -3.5}}, "agreement": "The methods agree on the sign. In r²SCAN, PBEsol and RPBE it lowers the work of separation of the interface. They span 0.53 eV, or 53% of the largest."}}, "structure": {"about": "The lowest form at the interface, relaxed in r²SCAN, in Å, from the guest outwards. The interface is normal to z.", "cell": [[10.817, 0.0, 0.0], [-5.409, 9.368, 0.0], [0.0, 0.0, 21.232]], "atoms": "Si 0.00 0.00 0.00; N 0.00 -0.29 1.78; Ru 1.26 -0.70 -2.19; Ru -1.39 -2.25 -0.07; Ru 2.65 0.12 -0.12; Ru 1.39 -2.28 -0.10; Ru -1.41 -0.69 -2.18; Ru 1.21 2.40 -0.13; Ru -1.46 2.28 -0.10; Ru -0.08 1.60 -2.21; Ru -2.82 0.02 -0.10; Ti -0.38 1.39 2.80; N -2.00 1.81 1.80; N 0.88 2.55 1.85; Ti 1.67 -0.82 2.73; Ti -1.24 -1.55 2.78; N 2.94 0.35 1.84; N -2.87 -1.09 1.67; N 2.09 -2.47 1.80; Ru -0.07 -3.05 -2.13; N -0.83 -3.23 1.69; Ru 2.61 1.63 -2.18; Ru -2.81 1.64 -2.15; Ti 2.53 2.03 2.72; Ti -3.25 0.61 2.73; Ru -0.08 0.07 -4.29; N -1.63 0.13 4.07; N 1.28 0.86 4.11; Ru -0.08 -4.52 0.02; N 0.45 -2.03 4.05; Ru 3.97 -0.72 -2.17; Ru 2.63 -3.09 -2.16; Ru 4.02 -2.26 -0.10; Ru 3.90 2.49 -0.10; Ru -2.78 -3.04 -2.14; Ti 0.83 -3.69 2.70; Ru 1.28 3.97 -2.18; Ru -4.15 -0.72 -2.14; Ru -1.44 3.96 -2.14; Ru -4.21 2.36 0.02; Ru 1.28 -2.28 -4.30; Ru 2.63 0.07 -4.29; Ru -1.43 -2.27 -4.27; Ti -2.44 3.53 2.69; Ti 0.46 4.25 2.76; Ru 1.27 2.42 -4.30; Ru -2.79 0.07 -4.28; Ru -1.43 2.41 -4.30; N -0.81 3.03 4.06; Ti 0.03 -0.35 5.29; Ru 5.32 0.09 -0.08; N -4.94 1.08 1.69; Ti 4.63 -0.12 2.76; Ru 2.71 -4.67 0.00; N 3.37 -1.30 4.06; N -2.46 -2.75 4.03; Ti 3.77 -2.94 2.74; N 5.05 -1.77 1.67; Ti -2.07 -4.45 2.73; N 2.10 3.75 4.06; N -4.13 3.98 1.51; Ti -2.06 1.81 5.26; Ti 0.86 2.55 5.29; N -3.72 2.31 4.02; N 4.20 1.59 4.06; Ti 2.95 0.38 5.28; Ti -2.90 -1.07 5.25; N -4.54 -0.58 4.04; Ru -4.14 3.97 -2.10; Ru -5.49 1.64 -2.13; Ti 2.12 -2.51 5.25; Ti -0.82 -3.22 5.24; Ru 3.98 -2.27 -4.27; Ru -0.07 -4.61 -4.27; Ru 3.97 2.42 -4.28; N 2.52 -4.19 4.02; Ru -4.14 2.42 -4.27; N 4.20 -4.63 1.69; Ru 5.34 -3.06 -2.14; Ru 1.27 -0.71 -6.43; Ti -5.37 2.74 2.71; Ru -0.07 1.64 -6.43; Ru -1.44 -0.70 -6.45; N -0.37 1.34 6.50; N -1.22 -1.55 6.46; N 1.69 -0.81 6.49; Ru 5.33 0.07 -4.27; Ru 2.63 -4.62 -4.28; Ru 6.68 -2.27 -0.06; Ru 5.30 -4.66 -0.08; Ru -0.09 -3.06 -6.42; Ru 2.63 1.62 -6.42; Ru -2.78 1.64 -6.42; N 2.52 2.05 6.50; N -3.29 0.61 6.45; Ti -4.96 1.08 5.25; N 0.86 -3.70 6.42; Ti 5.04 -1.80 5.25; Ru 2.63 -3.05 -6.44; Ti 6.70 -2.26 2.78; N 5.44 -3.46 4.03; Ru 3.98 -0.72 -6.45; Ru -2.78 -3.05 -6.45; Ru 1.28 3.98 -6.45; Ru -4.13 -0.71 -6.45; Ru -1.43 3.99 -6.43; N -2.46 3.50 6.42; N 0.45 4.23 6.47; Ti -4.13 3.98 5.21; Ti -1.65 0.09 7.74; N 4.61 -0.10 6.46; N -7.06 3.23 1.79; Ti 1.28 0.85 7.87; N 3.78 -2.98 6.45; N -2.05 -4.43 6.45; Ti 0.49 -2.04 7.82; Ru -6.82 3.99 -2.15; Ti 4.21 -4.67 5.24; Ru 5.33 -4.62 -4.27; Ru 6.68 -2.27 -4.27; N 7.09 -3.93 1.67; N -5.78 4.46 4.01; Ti -0.83 2.98 7.82; Ti 3.40 -1.30 7.74; Ru -0.08 0.08 -8.57; Ti -2.47 -2.76 7.74; Ru -5.48 1.63 -6.43; Ru -4.13 3.97 -6.42; N -5.38 2.78 6.42; Ti 2.08 3.77 7.74; N -0.02 -0.38 8.86; Ru 5.33 -3.05 -6.45; Ti -3.74 2.28 7.78; Ru 1.26 -2.26 -8.55; Ru -1.43 -2.25 -8.57; Ru 2.62 0.07 -8.58; Ti -4.53 -0.59 7.74; Ru -1.41 2.42 -8.55; Ru 1.29 2.41 -8.58; Ti 4.18 1.62 7.82; Ru -2.77 0.08 -8.58; N -2.10 1.78 8.71; Ti 2.55 -4.21 7.78; Ru 8.00 -4.58 -0.10; N 0.86 2.59 8.86; N -0.80 -3.21 8.71; N 2.17 -2.53 8.71; N 2.99 0.35 8.86; Ti -7.04 3.27 5.25; N -2.88 -1.08 8.86; N 6.69 -2.27 6.47; Ti 7.11 -3.91 5.25; Ru -0.07 -4.62 -8.54; Ru 3.98 -2.27 -8.58; Ru 3.98 2.40 -8.55; Ru -4.13 2.42 -8.54; Ru 2.62 -4.61 -8.54; Ti 5.43 -3.45 7.74; Ru 5.32 0.06 -8.57; N -4.98 1.09 8.71; Ru -6.83 3.97 -6.43; Ru 8.03 -4.61 -4.27; N 5.04 -1.78 8.86; N -4.13 3.98 8.64; Ru -1.46 -0.68 10.52; Ru 1.18 -0.73 10.58; Ti -5.79 4.49 7.78; Ru -0.05 1.73 10.58; N 4.20 -4.68 8.71; Ru 2.70 1.57 10.58; Ru -0.16 -3.09 -10.61; Ru -2.70 1.70 -10.60; Ru 5.35 -4.61 -8.57; Ru 6.69 -2.27 -8.58; Ru 3.98 -0.75 10.52; Ru 2.54 -3.01 -10.60; Ru 1.32 4.00 10.52; Ru -4.09 -0.72 10.60; Ru -2.81 -3.08 10.60; Ru -1.42 4.07 -10.61; N -7.05 3.32 8.71; N 7.09 -3.94 8.86; Ru -5.41 1.58 -10.61; Ru -4.13 3.98 -10.60; Ru 5.32 -3.01 10.60; Ru 8.04 -4.62 -8.58; Ru -6.82 3.88 -10.60"}, "run_times": ["relaxations with the learned potential PET-MAD, which propose the guest's sites, 3 runs (96 to 187 atoms): 144 to 489 s each on 16 vCPUs (AMD EPYC).", "r²SCAN relaxation, 3 runs (96 to 97 atoms): 80 to 373 s each on 8 vCPUs (AMD EPYC).", "r²SCAN single point, with a search for lower electronic states, in the DFT code, 2 runs (96 atoms): 664 to 1,075 s each on 8 vCPUs (AMD EPYC, Intel Xeon).", "PBEsol stresses of the perfect crystal, for its lattice, in the DFT code (2 atoms): 13 s on 16 vCPUs (AMD EPYC).", "PBEsol single point, with a search for lower electronic states, in the DFT code, 2 runs (96 atoms): 349 to 578 s each on 8 vCPUs (AMD EPYC).", "RPBE stresses of the perfect crystal, for its lattice, in the DFT code (2 atoms): 13 s on 16 vCPUs (AMD EPYC).", "RPBE single point, with a search for lower electronic states, in the DFT code, 2 runs (96 atoms): 588 to 699 s each on 8 vCPUs (AMD EPYC, Intel Xeon).", "r²SCAN relaxation, 13 runs (187 to 188 atoms): 224 to 785 s each on 16 vCPUs (AMD EPYC, Intel Xeon).", "r²SCAN single point, with a search for lower electronic states, in the DFT code (187 atoms): 1,886 s on 16 vCPUs (AMD EPYC).", "r²SCAN single point, with a search for lower electronic states, in the DFT code, 10 runs (187 to 188 atoms): 46 to 128 s each on one H200.", "PBEsol single point, with a search for lower electronic states, in the DFT code, 5 runs (187 to 188 atoms): 29 to 45 s each on one H200.", "RPBE single point, with a search for lower electronic states, in the DFT code, 5 runs (187 to 188 atoms): 30 to 43 s each on one H200.", "r²SCAN relaxation, 4 runs (187 to 188 atoms): 17 to 26 s each on one H200."]}